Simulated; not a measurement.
{"formula": "Ti2IrAu2", "space_group": "Cmmm", "property": "a calculation that gave no result", "of": {"calculation": "magnetocrystalline anisotropy", "settings": {"functional": "r2SCAN", "self-consistent": false}}, "method": {"name": "magnetocrystalline anisotropy, for the crystal as relaxed in r²SCAN", "program": "dft"}, "notes": ["The remaining notes are on the crystal's structure and ground state.", "r²SCAN can give a metal moments that are too large, or that the real one lacks, and can choose the wrong order."], "structure": {"cell": {"a": 2.895, "b": 19.839, "c": 2.891}, "sites": [["Ti", "4i", 0, 0.0882, 0], ["Ir", "2c", 0.5, 0, 0.5], ["Au", "4j", 0, 0.3128, 0.5]], "relaxed_in": "r²SCAN", "starting_structure": "a calculated one from the Alexandria database"}, "ground_state": {"method": "r²SCAN", "program": "dft", "energy_above_hull_meV_per_atom": 93, "magnetic_order": "antiferromagnetic"}, "notes_on_the_results": {"notes": ["The anisotropy is not settled, since the spins' response to spin–orbit coupling could not be solved."]}, "run_times": {"this_calculation": ["r²SCAN single point with force-theorem magnetic anisotropy, stopped by an error (10 atoms, 242 k-points, spin-polarised): 58 s on 16 vCPUs (Intel Xeon)."]}}